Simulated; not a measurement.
{"material": "amorphous SiO₂/largely crystalline HfO₂ with an oxide layer of Ta, at 3.6×10¹⁴ cations/cm²", "family": "thinner and thicker dipole layers between amorphous silica and largely crystalline hafnia", "design": {"dopant": "Ta", "codopant": null, "share": 50, "cations": 4}, "added_cations_1e14_per_cm2": {"Ta": 3.63}, "method": "Learned potentials made this structure. NEP89 quenched the two films, and PET-MAD relaxed them, and then, with every mass set to 25 u, melted the middle of the stack at 5000 K, held it at 3200 K for 4.5 ps, cooled it to 1400 K in 9 ps and then to 100 K, and relaxed it. r²SCAN at 500 eV (PAW, Γ point, dipole correction) then relaxed it for up to 12 steps, towards 0.12 eV/Å. Atoms tagged 0 stayed where the potentials put them, and those tagged 2 moved as one body. The undoped stacks' and crystalline oxides' values were calculated beforehand in the DFT code, with the same PAW files. A threshold shift is the vacuum step of a blank, which is the same stack with a layer of HfO₂, less this stack's. The blank's layer has as many cations as this one. What HSE06 adds to the blank is taken from a blank with eight. No cell was tested for whether bonds still join the silica to the hafnia.", "check_against_measurements": "At this dose the method failed its check. With La, Al and Y, mean shifts from the blank were 0.165 V off, where predicting no shift gives 0.166, though the three came out in the measured order. From the stack with no layer, which wasn't the check's zero, they were 0.05 V off. The measured values were interpolated or scaled from other doses, and the other elements and quantities are unchecked at this one. Measured with Ta alone, in other stacks: about +0.1 V from a cap of unknown dose (Sato et al., VLSI Symposium 2008).", "limits": "There is no silicon channel, gate metal or fixed charge, and the layer was put at the interface by hand. The potentials have no explicit long-range electrostatics. PET-MAD's energies favour large dipoles more than r²SCAN's do, so it probably exaggerates differences between layers. The slab's free faces can set its gap. The melt's height is fixed by an assumed volume for each oxide, which the added thickness mostly repeats.", "note": "This is one small glass. Its step scatters from glass to glass by 0.6 to 1.2 V, depending on the layer, so only the mean of many is a prediction. A state's shares are as the DFT code divides it among the atoms, and another division would give other shares.", "zero_of_the_shifts": "The blank only adds HfO₂ to HfO₂, which should shift nothing, yet its vacuum step lies 0.21 ± 0.05 V from that of the stack with no layer, for an unknown cause. So the zero of these shifts is unsure by about that much, and those from the blank were mostly more negative than the measured ones.", "threshold_shift_of_all_cells_V": {"mean": -0.264, "standard_error": 0.068, "cells": 128, "mean_from_the_stack_with_no_layer": -0.051}, "r2SCAN": {"vacuum_step_hafnia_less_silica_eV": -1.028, "slab_gap_eV": 4.146, "highest_filled_state_shares": {"Si": 0.0, "O": 0.95, "Hf": 0.05, "Ta": 0.0}, "lowest_empty_state_shares": {"Si": 0.0, "O": 0.35, "Hf": 0.13, "Ta": 0.51}, "threshold_shift_V": -0.664, "largest_force_left_eV_per_angstrom": 0.115, "dopants": {"Ta": {"effective_coordination_number": 5.17, "oxygen_bond_angstrom": 1.932, "share_of_its_oxygens_on_Si": 0.2, "share_of_its_oxygens_on_Hf": 0.8}}, "Si_O_Si_bridges": 44, "oxygens_on_one_Si": 8, "O_O_bonds": 0}, "structure_from_the_learned_potentials": {"cell_angstrom": [10.5, 10.5, 28.0], "elements": "Si Si O O O Si O Si Si O O Si O O Si O O O O O O Si O O Si Si Si Si O O O Si O O O O Si O Si O O O O O Si O O O Si O O Si O Si O O Si O O O Si O Si O O O O O Si O Si O Hf O Hf O O O O O O O O O Hf Hf Hf Hf O O O O O O O Hf Hf Hf O O O O O Hf Hf O O O O Hf O Hf O O O Hf O Hf Hf O Hf O O Hf O O O O Hf Hf Hf O Hf O O O O O Hf O Hf O O O O Ta O O O O Ta O O O O O Ta Ta", "tags": "11010011101110000100101101000010011000100000001101111100010111110011101111111111112121212122211211222122222122221212212212121221212111212111122211111111111111", "positions_angstrom": [[6.293, 4.774, 14.266], [5.705, 7.547, 9.392], [6.332, 1.3, 5.079], [3.892, 4.382, 11.161], [5.314, 8.679, 8.287], [4.929, 1.329, 5.933], [5.012, 2.093, 11.287], [8.036, 4.791, 10.284], [1.254, 0.416, 12.228], [9.841, 3.925, 6.806], [6.496, 4.436, 10.755], [8.582, 1.182, 14.026], [1.335, 3.657, 11.35], [1.359, 10.039, 5.326], [8.41, 9.022, 7.273], [3.289, 8.158, 5.506], [5.456, 6.79, 6.302], [8.565, 6.367, 10.163], [3.045, 9.826, 7.519], [9.927, 9.384, 6.844], [4.476, 6.651, 9.888], [8.284, 3.799, 7.268], [2.772, 2.032, 9.861], [1.18, 1.259, 13.63], [10.483, 0.13, 5.971], [9.407, 9.24, 12.556], [7.74, 1.018, 5.854], [6.879, 6.454, 6.997], [4.402, 2.863, 6.013], [0.426, 1.409, 6.841], [0.547, 1.213, 10.99], [3.821, 6.833, 6.285], [3.861, 0.31, 5.243], [9.306, 2.611, 13.695], [7.875, 4.777, 13.918], [8.003, 7.577, 6.668], [0.567, 2.962, 7.232], [3.082, 6.84, 7.764], [1.244, 2.47, 10.218], [7.867, 2.301, 6.84], [8.279, 9.181, 8.865], [9.19, 0.723, 5.1], [6.716, 6.516, 8.616], [3.444, 5.372, 5.659], [4.472, 10.071, 8.292], [1.948, 3.514, 6.658], [10.356, 5.049, 13.804], [4.376, 10.462, 9.845], [2.856, 9.693, 5.889], [5.99, 6.326, 14.477], [8.956, 4.211, 11.537], [3.433, 5.823, 8.942], [6.64, 8.11, 10.583], [9.142, 4.128, 13.164], [8.104, 3.951, 8.86], [0.556, 2.949, 8.851], [3.469, 4.04, 6.608], [0.55, 9.501, 12.603], [7.447, 10.14, 6.635], [9.187, 0.383, 15.32], [5.288, 3.692, 11.547], [2.865, 0.382, 11.894], [2.38, 4.893, 11.298], [2.272, 5.858, 12.601], [3.98, 4.497, 8.113], [5.157, 0.792, 7.467], [2.124, 5.612, 9.866], [7.03, 1.47, 14.305], [3.788, 1.142, 10.767], [7.414, 4.981, 6.572], [8.218, 8.01, 10.108], [9.281, 8.688, 11.06], [5.952, 4.095, 17.743], [0.428, 3.018, 17.253], [7.731, 1.15, 18.837], [2.456, 7.651, 19.185], [9.756, 0.366, 18.455], [5.506, 3.958, 13.114], [9.229, 7.912, 19.288], [2.941, 9.668, 15.194], [5.919, 3.868, 15.566], [9.176, 2.68, 19.32], [2.406, 9.58, 22.912], [7.769, 10.002, 17.517], [2.404, 2.896, 21.387], [2.529, 3.91, 17.256], [5.904, 8.145, 21.392], [7.697, 6.611, 18.746], [4.154, 6.741, 20.906], [4.123, 5.197, 17.58], [9.406, 9.576, 22.917], [7.654, 9.263, 21.1], [2.404, 1.52, 22.859], [1.737, 7.223, 15.387], [5.941, 8.034, 19.235], [4.156, 0.23, 22.484], [2.333, 8.893, 16.962], [9.188, 3.8, 17.74], [2.405, 6.77, 22.862], [0.655, 9.263, 21.096], [0.657, 6.742, 20.905], [5.909, 0.077, 19.012], [0.654, 4.013, 21.094], [5.904, 2.896, 21.387], [7.656, 0.229, 22.485], [2.402, 4.328, 22.913], [7.653, 6.743, 20.906], [2.651, 10.472, 18.441], [4.153, 1.492, 20.903], [7.655, 5.48, 22.485], [0.657, 1.491, 20.901], [9.405, 2.896, 21.386], [9.463, 5.423, 18.887], [5.906, 4.324, 22.916], [5.942, 2.66, 19.28], [4.154, 5.48, 22.487], [7.656, 1.492, 20.902], [7.342, 7.729, 14.993], [0.655, 5.479, 22.484], [9.405, 6.766, 22.859], [1.049, 1.311, 18.291], [4.155, 4.014, 21.099], [7.671, 5.086, 17.232], [9.405, 8.146, 21.391], [3.966, 1.681, 14.381], [4.158, 9.266, 21.095], [9.405, 1.516, 22.855], [8.619, 8.214, 13.499], [2.406, 8.146, 21.389], [4.282, 1.295, 18.689], [0.656, 0.23, 22.483], [1.447, 5.421, 17.864], [4.324, 6.769, 18.819], [2.372, 1.899, 16.601], [5.904, 9.574, 22.921], [6.274, 9.273, 15.439], [9.405, 4.326, 22.914], [2.512, 2.661, 19.107], [5.55, 1.811, 15.505], [6.003, 5.494, 19.196], [0.504, 6.826, 18.852], [5.906, 1.514, 22.854], [7.655, 4.014, 21.097], [5.902, 6.765, 22.862], [4.223, 8.193, 17.314], [1.534, 5.748, 14.347], [7.552, 2.456, 17.283], [6.86, 7.485, 17.063], [0.511, 8.389, 17.563], [4.502, 2.733, 17.222], [5.952, 9.222, 17.409], [0.925, 0.018, 16.48], [9.072, 8.087, 16.042], [4.937, 0.359, 16.828], [2.359, 4.401, 15.254], [8.772, 0.229, 12.733], [9.599, 9.688, 16.773], [2.39, 0.908, 15.029]]}, "structure_after_r2SCAN": {"cell_angstrom": [10.5, 10.5, 28.0], "elements": "Si Si O O O Si O Si Si O O Si O O Si O O O O O O Si O O Si Si Si Si O O O Si O O O O Si O Si O O O O O Si O O O Si O O Si O Si O O Si O O O Si O Si O O O O O Si O Si O Hf O Hf O O O O O O O O O Hf Hf Hf Hf O O O O O O O Hf Hf Hf O O O O O Hf Hf O O O O Hf O Hf O O O Hf O Hf Hf O Hf O O Hf O O O O Hf Hf Hf O Hf O O O O O Hf O Hf O O O O Ta O O O O Ta O O O O O Ta Ta", "tags": "11010011101110000100101101000010011000100000001101111100010111110011101111111111112121212122211211222122222122221212212212121221212111212111122211111111111111", "positions_angstrom": [[6.331, 4.878, 14.233], [5.717, 7.552, 9.394], [6.332, 1.3, 5.079], [3.913, 4.411, 11.131], [5.314, 8.679, 8.287], [4.929, 1.329, 5.933], [5.043, 2.135, 11.283], [8.059, 4.817, 10.274], [1.298, 0.462, 12.225], [9.841, 3.925, 6.806], [6.524, 4.466, 10.748], [8.647, 1.275, 14.0], [1.367, 3.673, 11.347], [1.359, 10.039, 5.326], [8.41, 9.022, 7.273], [3.289, 8.158, 5.506], [5.456, 6.79, 6.302], [8.586, 6.396, 10.142], [3.045, 9.826, 7.519], [9.927, 9.384, 6.844], [4.484, 6.661, 9.884], [8.284, 3.799, 7.268], [2.801, 2.062, 9.848], [1.239, 1.332, 13.607], [10.483, 0.13, 5.971], [9.438, 9.32, 12.543], [7.74, 1.018, 5.854], [6.879, 6.454, 6.997], [4.402, 2.863, 6.013], [0.426, 1.409, 6.841], [0.582, 1.231, 10.979], [3.821, 6.833, 6.285], [3.861, 0.31, 5.243], [9.388, 2.698, 13.684], [7.909, 4.847, 13.876], [8.003, 7.577, 6.668], [0.567, 2.962, 7.232], [3.082, 6.84, 7.764], [1.271, 2.489, 10.211], [7.867, 2.301, 6.84], [8.279, 9.181, 8.865], [9.19, 0.723, 5.1], [6.716, 6.516, 8.616], [3.444, 5.372, 5.659], [4.472, 10.071, 8.292], [1.948, 3.514, 6.658], [10.4, 5.145, 13.784], [4.39, 10.487, 9.838], [2.856, 9.693, 5.889], [6.035, 6.434, 14.44], [9.001, 4.263, 11.52], [3.444, 5.828, 8.943], [6.654, 8.114, 10.583], [9.195, 4.21, 13.147], [8.104, 3.951, 8.86], [0.556, 2.949, 8.851], [3.469, 4.04, 6.608], [0.583, 9.553, 12.6], [7.447, 10.14, 6.635], [9.259, 0.473, 15.286], [5.312, 3.737, 11.541], [2.908, 0.424, 11.892], [2.401, 4.918, 11.288], [2.315, 5.906, 12.571], [3.98, 4.497, 8.113], [5.157, 0.792, 7.467], [2.127, 5.628, 9.856], [7.102, 1.588, 14.284], [3.824, 1.181, 10.76], [7.414, 4.981, 6.572], [8.233, 8.035, 10.115], [9.291, 8.733, 11.061], [6.009, 4.209, 17.732], [0.502, 3.099, 17.261], [7.811, 1.256, 18.808], [2.525, 7.707, 19.164], [9.844, 0.468, 18.425], [5.519, 4.053, 13.101], [9.31, 8.016, 19.248], [3.059, 9.786, 15.155], [5.978, 3.995, 15.555], [9.238, 2.787, 19.293], [2.489, 9.674, 22.889], [7.851, 10.107, 17.496], [2.487, 2.99, 21.363], [2.575, 4.012, 17.215], [5.987, 8.239, 21.369], [7.775, 6.715, 18.725], [4.237, 6.836, 20.883], [4.153, 5.297, 17.613], [9.489, 9.67, 22.894], [7.737, 9.358, 21.076], [2.487, 1.614, 22.836], [1.844, 7.342, 15.328], [6.034, 8.142, 19.215], [4.239, 0.325, 22.461], [2.406, 8.965, 16.877], [9.272, 3.913, 17.729], [2.488, 6.865, 22.838], [0.738, 9.358, 21.073], [0.74, 6.837, 20.882], [5.985, 0.176, 19.002], [0.737, 4.108, 21.07], [5.988, 2.991, 21.363], [7.739, 0.324, 22.462], [2.485, 4.423, 22.89], [7.736, 6.838, 20.883], [2.737, 10.575, 18.401], [4.236, 1.587, 20.879], [7.738, 5.574, 22.462], [0.74, 1.586, 20.878], [9.488, 2.99, 21.363], [9.532, 5.518, 18.896], [5.989, 4.419, 22.892], [6.02, 2.766, 19.256], [4.237, 5.574, 22.464], [7.739, 1.586, 20.879], [7.378, 7.836, 14.993], [0.738, 5.574, 22.461], [9.488, 6.861, 22.836], [1.143, 1.397, 18.278], [4.238, 4.108, 21.075], [7.742, 5.189, 17.228], [9.488, 8.24, 21.367], [4.046, 1.803, 14.374], [4.241, 9.36, 21.072], [9.488, 1.61, 22.832], [8.65, 8.311, 13.498], [2.489, 8.241, 21.366], [4.358, 1.405, 18.669], [0.739, 0.325, 22.459], [1.428, 5.542, 17.702], [4.409, 6.886, 18.804], [2.442, 2.003, 16.581], [5.987, 9.668, 22.897], [6.33, 9.386, 15.429], [9.488, 4.421, 22.89], [2.589, 2.765, 19.086], [5.629, 1.936, 15.497], [6.077, 5.611, 19.176], [0.578, 6.921, 18.817], [5.989, 1.608, 22.83], [7.738, 4.108, 21.073], [5.985, 6.86, 22.838], [4.297, 8.321, 17.311], [1.594, 5.843, 14.325], [7.616, 2.553, 17.256], [6.914, 7.584, 17.042], [0.597, 8.486, 17.531], [4.563, 2.85, 17.202], [6.024, 9.341, 17.4], [1.016, 0.088, 16.425], [9.133, 8.183, 16.024], [5.028, 0.487, 16.82], [2.44, 4.492, 15.209], [8.821, 0.318, 12.703], [9.676, 9.783, 16.748], [2.47, 1.012, 15.004]]}, "run_times": ["melt and quench of 2 cells with the learned potential PET-MAD, 64 runs (158 atoms): 1,997 to 5,531 s each on 4 vCPUs (AMD EPYC, Intel Xeon).", "r²SCAN relaxation, 128 runs (158 atoms): 118 to 1,079 s each on 16 vCPUs (AMD EPYC, Intel Xeon).", "HSE06 single point, 4 runs (158 atoms): 459 to 984 s each on 16 vCPUs (AMD EPYC, Intel Xeon)."]}